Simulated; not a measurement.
{"formula": "Ca12Cu6In", "space_group": "Im-3", "property": "optical response and colour of a metal", "method": {"name": "r²SCAN", "program": "dft", "known_error": "In our tests on 21 metals, its reflectance near 633 nm missed the measured one by 4 percentage points in the median, but by 19 to 28 in copper, TiN and AuAl₂, and in an earlier test by 38 in VN."}, "notes": ["The spectrum is that of independent particles, without local fields or spin–orbit coupling. The free electrons' damping isn't calculated, but taken as 0.1 eV. The transitions between bands are smeared by 0.1 eV, and their lifetimes, which would smooth peaks and dips, are left out.", "A reflectance is a flat surface's at normal incidence, and the colour is that of its mirror reflection in daylight. They and ε are means over polarisations. The film is free-standing and has that mean ε, and the sunlight is AM1.5G. The sphere is far smaller than the wavelength, and a value for a range is a mean over photon energy. The dip is the lowest clear local minimum from 390 to 750 nm, and its place is only rough.", "r²SCAN puts the filled d bands of Cu too high, so any transitions from them begin too low, in a true metal by some tenths of an eV.", "The lowest plasmon is taken as the first energy at which ε₁ rises through zero with an ε₂ under 2, or under 5 if that zero is sharp. The strongest peak of energy loss can lie far higher. Over 8 eV ε₁ often grazes zero, so the plasmon can be many eV wide, and another zero could have counted. Its energy hasn't been tested against measurement."], "values": {"unscreened_plasma_energy_of_free_electrons_eV": 2.29, "lowest_plasmon_eV": 10.12, "interband_onset_eV": null, "reflectance_percent": {"450 nm": 51, "550 nm": 66, "633 nm": 61, "650 nm": 61}, "permittivity_at_633_nm": {"ε1": -7.5, "ε2": 12}, "dip_in_reflectance": {"wavelength_nm": 660, "reflectance_percent": 61}, "interband_ε2": {"0.5 eV": 108, "0.75 eV": 59, "1 eV": 25, "1.25 eV": 14, "1.5 eV": 14, "2 eV": 11, "3 eV": 5.2, "5 eV": 2.8}, "plasmonic_quality_−ε1/ε2_at_633_nm": 0.65, "colour_CIELAB": {"L*": 84, "a*": -6, "b*": 12, "C*": 13}, "sunlight_absorbed_by_an_opaque_piece_percent": 35, "daylight_through_a_10_nm_film_percent": 43, "absorption_of_a_small_sphere_in_water_um2_per_um3": {"400 to 700 nm": 39, "700 to 1350 nm": 7.2}, "mean_interband_ε2_from_800_to_2500_nm": 37}, "structure": {"cell": {"a": 10.278}, "sites": [["Ca", "24g", 0, 0.183, 0.2989], ["Cu", "12e", 0.1155, 0, 0.5], ["In", "2a", 0, 0, 0]], "relaxed_in": "r²SCAN", "starting_structure": "a calculated one from the Alexandria database"}, "ground_state": {"method": "r²SCAN", "program": "dft", "energy_above_hull_meV_per_atom": 43, "magnetic_order": "none"}, "notes_on_the_results": {"notes": ["The mean ε₁ first rises through zero at 0.28 eV, but with an ε₂ of 153 that is too damped to count as a plasmon. The lowest zero that is sharp, or has little loss, is the plasmon at 10.12 eV.", "The mean ε₂ of the transitions between bands is already over 1 at 0.3 eV, the lowest energy that is looked at, so no onset is given. A clear window, in which it stays under 1 just above the plasmon, is looked for only where the plasmon lies under 5 eV.", "Between 0.5 and 5 eV, a small sphere of it in water absorbs with its most prominent peak at 3.84 eV, where its cross-section for each volume is 103 μm² per μm³ and ε is −2.0 + 3.3i. The sphere's plasmon needs ε₁ near −3.5 and a small ε₂."]}, "run_times": {"this_property": ["r²SCAN single point with independent-particle optics (19 atoms, 5×5×5 k-mesh, 332 bands, k·p interpolation between the k-points): 3.4 min on 4 vCPUs (Intel Xeon)."]}}